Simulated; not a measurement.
{"formula": "Na3Cd2CoO6", "space_group": "C2/m", "property": "band gap", "method": {"name": "HSE06, without phonons or spin–orbit coupling", "program": "dft", "known_error": "In our tests on 44 magnetic insulators of 3d metals, HSE06 missed the measured gap, mostly an edge of absorption, by 0.7 eV on average, and was usually too wide."}, "notes": ["Whether the gap is direct is judged in the zone of the magnetic cell, which is twice as large as the crystal's primitive cell and folds its bands.", "HSE06 can hold up moments and open a false gap in a compound that is really a metal, as many with one d electron or a mixed valence are.", "The remaining notes are on the crystal's structure and ground state.", "r²SCAN+U can choose the wrong magnetic order, or give one to a crystal that really has none."], "structure": {"cell": {"a": 5.619, "b": 9.472, "c": 5.665, "beta": 110.58}, "sites": [["Na", "2a", 0, 0, 0], ["Na", "4g", 0, 0.3359, 0], ["Cd", "4h", 0, 0.1683, 0.5], ["Co", "2d", 0, 0.5, 0.5], ["O", "4i", 0.2813, 0, 0.6954], ["O", "8j", 0.2085, 0.357, 0.7124]], "relaxed_in": "r²SCAN+U (U = 2.3 eV on Co)", "starting_structure": "a calculated one from the Alexandria database"}, "values": {"band_gap_eV": 0.55, "gap_type": "indirect", "least_direct_gap_eV": 0.61, "sizes_of_the_largest_moments_within_atomic_spheres_μB": {"Co": 1.06, "O": 0.17}}, "ground_state": {"method": "r²SCAN+U", "program": "dft", "energy_above_hull_meV_per_atom": 66, "band_gap_eV": 0.12, "magnetic_order": "antiferromagnetic"}, "run_times": {"this_property": ["HSE06 single point with band energies, 3 runs (24 atoms, 32 k-points, spin-polarised): from 3.2 min to 4.0 min (both of those: bands at 11 k-points) on 16 vCPUs (Intel Xeon), summing to 10 min.", "PBEsol+U single point, 6 runs (24 atoms, 12 k-points, spin-polarised): 14 to 18 s each on 4 vCPUs (Intel Xeon), summing to 93 s.", "PBEsol+U search for the lowest filling of the orbitals (24 atoms, 12 k-points, spin-polarised, light settings): 5.1 min on 4 vCPUs (Intel Xeon).", "Together these used 3.2 vCPU-hours."]}}